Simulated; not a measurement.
{"formula": "ThRhGa", "space_group": "P-62m", "property": "dilute substitutional solute", "of": {"solute": "Co"}, "method": {"name": "r²SCAN supercell, relaxed in a fixed cell and corrected for its strain", "program": "dft", "known_error": "In pure non-magnetic metals, plain r²SCAN missed 22 measured heats of solution by 0.13 eV on average and up to 0.5, 32 changes of volume by 0.6 Å³ and up to 3.8, with transition metals' the worst, and 18 bindings with a vacancy by 0.07 eV and up to 0.2, and all three heats at saturation were 0.3 to 0.7 eV too high; no compound was checked."}, "notes": ["One atom of Co took the place of one of Rh or Ga or Th in a supercell of 54 atoms that repeats every 10.9 Å, and the atoms were relaxed in the fixed cell. Each of four unlike sites was calculated.", "An element's sites are numbered in the order in which the structure lists them.", "The values leave out spin–orbit coupling."], "caution": "Some of these results are doubtful; see the notes after them.", "values": {"replaces": "Rh", "site": ["Rh", "1a", 0, 0, 0], "heat_of_solution_from_its_element_eV": -0.06, "chemical_potential_of_the_replaced_atom_for_that_heat_from_its_element_eV": -1.51, "heat_of_solution_at_saturation_eV": -0.01, "change_of_volume_Å3_per_solute_atom": -4.8}, "structure": {"cell": {"a": 7.183, "c": 4.092}, "sites": [["Th", "3f", 0.4154, 0, 0], ["Rh", "1a", 0, 0, 0], ["Rh", "2d", "1/3", "2/3", 0.5], ["Ga", "3g", 0.7664, 0, 0.5]], "relaxed_in": "r²SCAN", "starting_structure": "a calculated one from the Materials Project"}, "ground_state": {"method": "r²SCAN", "program": "dft", "energy_above_hull_meV_per_atom": 0, "magnetic_order": "none"}, "notes_on_the_results": {"notes": ["Its heat of solution on Rh1 is −0.06 eV, counted from ferromagnetic fcc Co (space group Fm-3m, lower in r²SCAN than its usual form), so dissolving it gives off heat. That is for the growth of the host that favours the solute most, with a chemical potential, counted from the element at 0 K, of −1.51 eV for Rh, in equilibrium with solid ThGa₂ from the Materials Project and solid ThRh from the Materials Project. The heat would be 0.13 eV on Rh2, 0.93 eV on Ga and 2.22 eV on Th, in the growth that favours each. So those differences needn't be site preferences. The Co prefers the site of Rh1 to that of Ga by 0.99 eV where the host is grown poorest in Rh or Ga, and the site of Rh1 to that of Ga by 0.76 eV where it is poorest in Th. At saturation the heat on Rh1 is −0.01 eV, with chemical potentials, counted from the elements at 0 K, of 0.00 eV for Co and −1.46 eV for Rh, in equilibrium with solid ThCoGa (structure by analogy). That heat depends on how stable solid ThCoGa really is, for which only a predicted structure was used. With little or no cost even then, it may dissolve far beyond the dilute limit, or form a compound that isn't listed. r²SCAN puts the magnetic metal Co too low in energy beside many of its compounds, so a heat that is counted from it may be some tenths of an eV too high, above all where the solute loses its moment.", "With the Co on Rh1, relaxing moves the nearest atoms: 6 Ga by 0.06 Å inwards; 3 Th by 0.04 Å inwards. The Co stays on the site, and as nearest neighbours has 6 Ga at 2.58 Å and 3 Th at 2.94 Å. By the cell's stress and the host's bulk modulus, each atom of Co would shrink the crystal by 4.8 Å³, or 23% of a mean atom's volume. The Co has next to no moment.", "On Rh2 the Co would change the volume by −5.0 Å³, has next to no moment, and has 3 Ga at 2.77 Å and 6 Th at 2.93 Å. On Ga it would change the volume by −2.2 Å³, has a moment of 1.86 μB, and has 4 Rh at 2.64 to 2.95 Å and 2 Ga at 2.88 Å. On Th it would change the volume by −14.3 Å³, has a moment of 2.11 μB, and has 5 Rh at 2.63 to 3.02 Å, 6 Ga at 2.84 to 3.80 Å and 3 Th at 3.51 to 3.79 Å.", "No site between the atoms was calculated. Each cell was relaxed again after the Co had been pushed 0.3 Å off its place, so that no symmetry could hold it. That lowered the cell's energy by 0.08 eV for the lone Co on Th, and the results above are for that form. A lower form may still have been missed. Zero-point motion and the entropy of vibrations are left out."]}, "run_times": {"this_property": ["Choice of a supercell: 2 s on 16 vCPUs (AMD EPYC).", "r²SCAN single point, 12 runs: from 33 s (9 atoms, 1,050 k-points) to 17 min (54 atoms, 175 k-points, spin-polarised) on 16 vCPUs, summing to 64 min.", "r²SCAN single point (54 atoms, 175 k-points, spin-polarised): 12 min on 32 vCPUs (AMD EPYC).", "r²SCAN relaxation in a fixed cell, 19 runs (54 atoms, 3×3×3 k-mesh): from 29 s (4 steps) to 45 min (spin-polarised, 19 steps) on 16 vCPUs, summing to 1.7 h.", "Together these used 51 vCPU-hours.", "Its runs, timed or not, include those on the perfect crystal, but not any shared ones behind its elements' energies and its competing phases."]}}